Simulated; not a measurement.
{"formula": "In6S7", "space_group": "P2_1/m", "property": "the gap in a hybrid made for molecules, with unscreened exchange at long range", "method": {"name": "a long-range corrected hybrid, starting from the crystal as relaxed in r²SCAN", "program": "dft", "settings": {"hybrid": "CAM-B3LYP"}, "run_in": "CAM-B3LYP", "as_run": ["The DFT code calculated the crystal as relaxed in r²SCAN, with no atom moved, in CAM-B3LYP, which has 19% exact exchange at short range and 65% at long range, with parameters fitted to molecules."], "in_general": "CAM-B3LYP (Yanai et al., 2004) and LC-ωPBE (Vydrov and Scuseria, 2006) lack a crystal's screening. Spin–orbit coupling and zero-point motion are left out. Allowing for those, in our tests CAM-B3LYP's gaps were 1 to 3 eV too wide in semiconductors and main-group oxides, and LC-ωPBE's 4 to 5, reaching 5 and 7 with partly filled d shells. CAM-B3LYP was within about 1 eV in alkali halides and alkaline-earth fluorides. The DFT code gives the levels and the moments. Our own scripts find the band edges, taking levels between the k-mesh's points from a like hybrid of shorter range."}, "notes": ["The DFT code calculated the crystal as relaxed in r²SCAN, with no atom moved, in CAM-B3LYP, which has 19% exact exchange at short range and 65% at long range, with parameters fitted to molecules."], "values": {"band_gap_by_CAM-B3LYP_in_eV": 3.27}, "structure": {"cell": {"a": 9.168, "b": 3.906, "c": 17.39, "beta": 101.98}, "sites": [["In", "2e", 0.0239, 0.25, 0.1035], ["In", "2e", 0.0711, 0.25, 0.6238], ["In", "2e", 0.327, 0.25, 0.9689], ["In", "2e", 0.4719, 0.25, 0.7768], ["In", "2e", 0.6442, 0.25, 0.4531], ["In", "2e", 0.8172, 0.25, 0.6875], ["S", "2e", 0.1163, 0.25, 0.8485], ["S", "2e", 0.1671, 0.25, 0.4971], ["S", "2e", 0.2381, 0.25, 0.2286], ["S", "2e", 0.537, 0.25, 0.0894], ["S", "2e", 0.5583, 0.25, 0.5898], ["S", "2e", 0.7511, 0.25, 0.324], ["S", "2e", 0.8313, 0.25, 0.9675]], "relaxed_in": "r²SCAN", "starting_structure": "a measured one from the Crystallography Open Database"}, "notes_on_the_results": {"notes": ["Band gap (CAM-B3LYP): 3.27 eV, direct, at the zone-boundary point k = (0, 0, 0.5). r²SCAN's own gap is 0.46 eV, and direct. Here k is in the reciprocal axes of the conventional cell."]}, "run_times": {"this_calculation": ["CAM-B3LYP single point (26 atoms, 30 k-points): 4.7 min on 32 vCPUs (AMD EPYC).", "The DFT code, double-range-separated hybrid single point with band energies (26 atoms, 30 k-points, bands at 4 k-points): 5.0 min on 32 vCPUs (AMD EPYC).", "Together these used 5.2 vCPU-hours."]}}